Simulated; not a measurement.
{"formula": "Y2CoIrAl", "space_group": "Imm2", "property": "relaxed structure and formation energy", "method": {"name": "r²SCAN", "program": "dft", "known_error": "On magnetic metals in our tests, it missed measured formation enthalpies by 0.08 eV per atom and volumes by 2% on average. Its competing phases and elements may have used any of our builds. Put on one zero, their energies agreed within 0.13 meV per atom in nine of ten, but about one magnetic run in fifty ended in another state."}, "notes": ["A learned potential took the relaxation's first steps, and DFT finished it. No distortion of lower symmetry was looked for, except any that an order of spins or orbitals brings, so the crystal may be unstable against one.", "The values with spin–orbit coupling rest on a further run, with no atom moved and the spins started along c. All the others leave it out.", "The hull is built from a list of measured and predicted phases of these elements, in the same method. Most of those were relaxed by a learned potential and then loosely by DFT, which in a few left the potential's cell as it was.", "In our tests the cohesive energies of 22 transition metals missed by 0.4 eV per atom on average, and a compound carries its elements' errors in proportion.", "The states at the Fermi level are averaged over about 0.1 eV.", "Our list of phases has no other structure of this formula, so none was compared.", "r²SCAN puts the magnetic metals Cr, Fe and Co too low in energy beside many of their compounds, so one that has been made can seem unstable, most of all where that element is among its competing phases. In our tests, the formation energies of CoSb, Co₂P, Zr₂Co, HfCo₂, FeGe, FeSi and Cr₃Si lay about 0.1 to 0.2 eV per atom above measured ones, but those of Pt's alloys with Cr or Fe (CrPt₃, FePt, FePt₃ and Fe₃Pt) lay about as far below.", "r²SCAN can give a metal moments that are too large, or that the real one lacks, and can choose the wrong order."], "structure": {"cell": {"a": 4.174, "b": 8.5, "c": 5.513}, "sites": [["Y", "4d", 0, 0.2946, 0], ["Co", "2a", 0, 0, 0.2691], ["Ir", "2a", 0, 0, 0.7154], ["Al", "2b", 0, 0.5, 0.5023]], "relaxed_in": "r²SCAN", "before_relaxation": {"source": "a calculated one from the Open Quantum Materials Database", "space_group": "Imm2", "cell": {"a": 4.07, "b": 8.519, "c": 5.663}, "sites": [["Y", "4d", 0, 0.2985, 0], ["Co", "2a", 0, 0, 0.2633], ["Ir", "2a", 0, 0, 0.7285], ["Al", "2b", 0, 0.5, 0.5108]]}}, "values": {"formation_energy_eV_per_atom": -0.631, "energy_above_hull_meV_per_atom": 52, "cohesive_energy_eV_per_atom": 5.37, "band_gap_eV": 0.0, "states_at_fermi_level_per_eV_per_atom": 0.58, "unenhanced_sommerfeld_coefficient_mJ_per_K2_per_mol_of_atoms": 1.37, "density_g_per_cm3": 7.74, "volume_Å3_per_atom": 19.56, "magnetic_order": "ferromagnetic", "kind_of_order_is_decided_in_this_method": true, "net_moment_μB_per_formula_unit": 0.99, "formation_energy_with_spin_orbit_eV_per_atom": -0.628, "band_gap_with_spin_orbit_eV": 0.0, "states_at_fermi_level_with_spin_orbit_per_eV_per_atom": 0.6, "dimensions_of_bonding": 3, "is_polar": true, "nearest_neighbours_Å": {"Co–Ir": 2.46, "Co–Al": 2.55, "Y–Co": 2.91}, "neighbours": {"Y": "3 Co (1 at 2.91 and 2 at 3.00 Å), 3 Ir (1 at 2.96 and 2 at 2.97 Å), 4 Al (1 at 3.25, 2 at 3.26 and 1 at 3.27 Å) and 5 Y (1 at 3.49 and 4 at 3.54 Å)", "Co": "2 Ir at 2.46 and 3.05 Å, 2 Al at 2.55 Å and 6 Y (2 at 2.91 and 4 at 3.00 Å)", "Ir": "2 Co at 2.46 and 3.05 Å, 2 Al at 2.62 Å and 6 Y (2 at 2.96 and 4 at 2.97 Å)", "Al": "2 Co at 2.55 Å, 2 Ir at 2.62 Å and 8 Y (2 at 3.25, 4 at 3.26 and 2 at 3.27 Å) [icosahedron]"}, "lowest_mixture_of_other_formulas": [{"formula": "Y6Ir5Al7", "space_group": "P6_3/mcm", "share_of_atoms": 0.465, "formation_energy_eV_per_atom": -0.984, "structure_is_by_analogy": true}, {"formula": "Y3Co8", "space_group": "Im-3m", "share_of_atoms": 0.248, "formation_energy_eV_per_atom": -0.14, "structure_is_by_analogy": true}, {"formula": "Y5Ir2", "space_group": "C2/c", "share_of_atoms": 0.248, "formation_energy_eV_per_atom": -0.685, "structure_is_from": "the Materials Project"}, {"formula": "CoAl", "space_group": "Pm-3m", "share_of_atoms": 0.039, "formation_energy_eV_per_atom": -0.537, "structure_is_from": "the Materials Project"}], "energy_above_that_mixture_meV_per_atom": 52}, "notes_on_the_results": {"notes": ["The formation energy is relative to hcp Y (ferromagnetic in r²SCAN, unlike the real metal; the moments lower that metal by about 40 meV per Y atom), ferromagnetic fcc Co (lower in r²SCAN than its usual form), fcc Ir and fcc Al."]}, "run_times": {"relaxation_and_ground_state": ["The learned potential PET-OMat, first guess at the structure, which DFT may not use (5 atoms): 8 s on 4 vCPUs (AMD EPYC).", "r²SCAN single point, 5 runs (5 atoms): from 9 s (576 k-points, light settings) to 32 s (864 k-points, spin-polarised) on 4 vCPUs (AMD EPYC), summing to 98 s.", "r²SCAN single point, 8 runs (spin-polarised): from 15 s (10 atoms, 288 k-points, light settings) to 75 s (20 atoms, 384 k-points) on 16 vCPUs (AMD EPYC), summing to 4.2 min.", "r²SCAN relaxation, 4 runs (spin-polarised): from 29 s (10 atoms, 240 k-points, 5 steps) to 3.0 min (20 atoms, 384 k-points, 4 steps) on 16 vCPUs (AMD EPYC), summing to 4.8 min.", "r²SCAN single point with band energies (5 atoms, 1,536 k-points, bands at 331 k-points, spin-polarised): 34 s on 16 vCPUs (AMD EPYC).", "r²SCAN single point with density of states (5 atoms, 288 k-points, 2,304-point k-mesh for the density of states, spin-polarised): 14 s on 16 vCPUs (AMD EPYC).", "r²SCAN+SOC single point with density of states (5 atoms, 288 k-points, 2,304-point k-mesh for the density of states): 44 s on 16 vCPUs (AMD EPYC).", "Together these used 2.9 vCPU-hours."]}}